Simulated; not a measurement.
{"property": "capture of carriers at a defect's level", "host": "4H-SiC", "formula": "SiC", "space_group": "P6_3mc", "defect": "Al on a site of C", "symbol": "Al_C", "level": "(+5/+4)", "lies_on": "the quasi-cubic site of C", "series": ["Capture at the levels of Al_C in 4H-SiC", "Capture at the (+5/+4) level of Al_C in 4H-SiC, alone and with a neighbouring defect", "Capture at the (+5/+4) level of defects on a site of C in 4H-SiC", "Capture at the (+5/+4) level of Al on a group-IV site, in several hosts"], "method": "Every value is calculated by DFT, and not measured, in our plane-wave PAW DFT code. Each is under its method's name: the screened hybrid HSE06; DD-r²SCAN, which is r²SCAN with a share of 1/ε∞ = 0.151 of unscreened exact exchange; the middle-range hybrid HISS; or plain r²SCAN, whose gap is too narrow. The cell has 160 sites, on r²SCAN's lattice, with a shifted 2×2×2 k-mesh and smooth cutoffs centred on 390 eV (HSE06, DD-r²SCAN, HISS and r²SCAN). Each charge's start came from a search of many sites, shapes and spins in r²SCAN and HSE06. HSE06 relaxed those starts. To find two states that a downhill path joins, one charge's structure is then given the other charge and relaxed. Each method relaxed both states at those spins, and followed each along the line through the minima, with closed shells kept unpolarised. Lower electronic states were searched for at both minima's structures, and not at the other points. The points take a looser SCF tolerance than the default, which moved a test's energy by under 0.2 meV. Where the carrier leaves its orbital on the defect, the difference of the two curves is extended as a straight line. Levels have Kumagai and Oba's correction (Phys. Rev. B 89, 195205), and count from that method's own band edges. The ions beyond the cell are added, as a second vibration that a point charge displaces, to the relaxation energies, Huang–Rhys factors, light, barriers and cross-sections. Cross-sections follow Alkauskas, Yan and Van de Walle (Phys. Rev. B 90, 075202), on each method's anharmonic curves. All take HSE06's electron–phonon coupling with the bands within 26 meV of the edge, uncorrected for the cell's charge, and a point charge's Sommerfeld factor at HSE06's harmonic mean mass. That analysis is by our own code. There is no spin–orbit coupling, dispersion term, vibrational entropy or narrowing of the gap by vibrations.", "lab_check": {"result": "This kind missed most of the marks that were set before it was compared with measurements. Only its levels passed. The figures are HSE06's, mostly for Si, Ge and GaN, and no gate oxide or silicon nitride was checked.", "levels": "Passed in HSE06 and DD-r²SCAN, and missed in the other two. 55 of 57 were found, and missed by 0.13 eV on average (10% of the gap), and by up to 0.67. DD-r²SCAN's missed by 0.13, HISS's by 0.18 and r²SCAN's by 0.28. Differences within a host missed by 0.14 eV, which is 90% of their mean size, though those over 0.2 eV had the right sign in 93% of pairs. The only three in oxides (Ga₂O₃ and ZnO) were all about 0.4 eV too shallow (34 to 71% of their depth). HSE06's gaps of GaN and AlN are 8% too narrow, and the other hybrids' 5 to 16% too wide. Oxides' gaps may be further off.", "relaxation_energies": "Missed. 20 were too large by 0.17 eV on average (53% of the measured mean), as an offset and not a factor, and the other hybrids' were larger still. In GaN about 0.07 eV of that comes from how the measured ones are defined. Changes within a host were good to 28%, and those over 0.1 eV had the right sign in 96% of pairs. Ten phonon energies were 37% too low, largely as they leave out the ions beyond the cell.", "light": "Missed. All 16 energies were too low, by 0.45 eV on average (17%; DD-r²SCAN's missed by 12% and HISS's by 11%) and by up to 1.3 in ZnO, though changes over 0.2 eV within a host all had the right sign. Ten widths in GaN were within 11% on average, but their order was unreliable.", "cross_sections": "Missed badly. 30 of 44 got a value. The 16 that release under three times their relaxation energy were off by a median factor of 10, and by up to 10⁵. The other 14 were off by a median factor of about 6,000, and by up to 10¹⁰ or more, nearly all too low, as were all 7 at attractive centres.", "barriers": "Missed. The cross-sections' own had a value for only 11, which missed by 0.02 eV on average, or as much as their size. Of the 16 classical barriers on the curves, 8 were under 0.1 eV, and the rest were 0.12 to 2.3 eV. So a high barrier or a small cross-section here doesn't show that the real capture is slow."}, "known_error": "A random sample, of 69 levels of 25 defects, was repeated in HSE06 in a cell about twice as large, at one k-point. In gaps over 2 eV the levels moved by 0.3% of the gap on average, the relaxation energies by 1.5% of their mean and the barriers by 5% of theirs. In narrower gaps those were 1.3%, 7% and 27%, the last mostly in a few cases. Cross-sections typically moved under twofold, but at worst by over 10⁵ (in Ge). By the later, fuller set of those repeats, about one in nine distances between the minima, and one in seven Huang–Rhys factors, moved by 10% or more. Searching 26 crossings in all coordinates changed their barriers by about 20% of their mean, and lowered 5 by over 0.1 eV. In a small cell, VASP's HSE06 repeated 172 sums of the two relaxation energies to 0.3% of their mean in the wider gaps, and to 0.5% in the narrower. In one more it ended in another electronic state, and was 55% higher. A barrier that rests on an extended curve is rough. Searching 47 defects again, with three times the random moves, found a state that was over 0.1 eV lower at 5 of their 154 stable charges (3%), all in oxides.", "definitions": "Q is the mass-weighted distance along the straight line from the higher charge's minimum (x = 0) to the lower's (x = 1). A charge's relaxation energy is its energy at the other's structure above its own minimum. Its phonon energy is from the cell's curvature along Q about that minimum, and its Huang–Rhys factor counts the phonons in its relaxation. A barrier on the curves is the least classical energy at which the two states meet, with the carrier at its band's edge. Tunnelling or a crossing off the line can make a real activation energy far lower, and a repulsive centre's field adds to it. Marcus's is (released − λ)²/4λ, for the mean relaxation energy λ, where the two are within twofold. A capture is inverted if it releases more than the final charge's relaxation energy. Light's energies are vertical ones, between the level and that band's edge. They're given where they lie in the gap and both charges keep the carrier on the defect, and don't show that it glows. A width is at half height, for a Gaussian. It takes one vibration along the line for all those in the cell, and so is narrower than they would give wherever soft and stiff ones both take part. A cross-section is for direct capture by many phonons alone, into one final structure, and is the coefficient over √(3kT/m), with the density-of-states mass. It leaves out capture through excited or hydrogen-like states, other vibrations, Auger capture and light, so a real one can be far larger. The carrier is taken to be in its band, though many oxides trap holes by themselves. A host's atom between the sites, with an empty site beside it, has sometimes just swung aside by about 1 Å, with its bonds whole. A small v is a vacancy.", "notes_with_values_in_HSE06_unless_they_name_another_method": ["Some of these results are doubtful; see the notes after them."], "band_gap_eV": {"HSE06": 3.14, "DD-r²SCAN": 3.5, "HISS": 3.68, "r²SCAN": 2.61}, "level_above_valence_band_eV": {"HSE06": 0.04, "DD-r²SCAN": 0.12, "HISS": 0.27, "r²SCAN": -0.34}, "distance_between_the_minima_u½Å": {"HSE06": 1.09, "DD-r²SCAN": 1.07, "HISS": 1.09, "r²SCAN": 1.05}, "longest_move_of_an_atom_Å": {"HSE06": 0.12, "DD-r²SCAN": 0.11, "HISS": 0.12, "r²SCAN": 0.11}, "part_of_each_relaxation_energy_from_ions_beyond_the_cell_eV": 0.09, "states": [{"charge": 5, "net_spin_μB": 0, "structure_in_HSE06": "One Al lies between the sites, with 3 C at 1.95 to 2.05 Å and 6 Si at 2.38 to 2.62 Å. A 4-fold site of C is empty, 1.50 Å from the Al. Of the host's other atoms, these have drawn together: Si–Si from 3.08 to 2.54 Å, Si–Si from 3.08 to 2.54 Å and Si–C from 3.15 to 2.16 Å.", "relaxation_energy_eV": {"HSE06": 0.45, "DD-r²SCAN": 0.45, "HISS": 0.5, "r²SCAN": 0.4}, "phonon_energy_meV": {"HSE06": 51, "DD-r²SCAN": 51, "HISS": 54, "r²SCAN": 49}, "Huang_Rhys_factor": {"HSE06": 7.8, "DD-r²SCAN": 7.7, "HISS": 8.4, "r²SCAN": 7.0}}, {"charge": 4, "net_spin_μB": 1, "structure_in_HSE06": "One Al lies between the sites, with 3 C at 1.99 to 2.14 Å and 5 Si at 2.30 to 2.59 Å. A 4-fold site of C is empty, 1.38 Å from the Al. Of the host's other atoms, these have drawn together: Si–Si from 3.08 to 2.54 Å, Si–Si from 3.08 to 2.54 Å and Si–C from 3.15 to 2.15 Å.", "relaxation_energy_eV": {"HSE06": 0.44, "DD-r²SCAN": 0.45, "HISS": 0.5, "r²SCAN": 0.41}, "phonon_energy_meV": {"HSE06": 51, "DD-r²SCAN": 52, "HISS": 54, "r²SCAN": 50}, "Huang_Rhys_factor": {"HSE06": 7.7, "DD-r²SCAN": 7.7, "HISS": 8.3, "r²SCAN": 7.1}}], "electron_capture": {"reaction": "Al_C(+5) + e⁻ → Al_C(+4)", "centre": "attractive", "energy_released_eV": {"HSE06": 3.1, "DD-r²SCAN": 3.38, "HISS": 3.41, "r²SCAN": 2.95}, "barrier_rests_on_an_extended_curve_in": "HSE06, DD-r²SCAN, HISS and r²SCAN", "barrier_on_the_curves_eV": {"HSE06": "over 2.5", "DD-r²SCAN": "over 2.5", "HISS": "over 2.5", "r²SCAN": "over 2.5"}, "Marcus's_barrier_eV": {"HSE06": "over 2.5", "DD-r²SCAN": "over 2.5", "HISS": "over 2.5", "r²SCAN": "over 2.5"}, "emitted_light_eV": {"HSE06": 2.66, "DD-r²SCAN": 2.93, "HISS": 2.91, "r²SCAN": 2.54}, "its_width_at_0_K_eV": {"HSE06": 0.39, "DD-r²SCAN": 0.4, "HISS": 0.42, "r²SCAN": 0.38}, "doubts_on_the_cross_section": "In HSE06 the capture releases over three times its relaxation energy, where one vibration gives far too little, and other routes usually take over. An attractive centre often captures much faster through its hydrogen-like states.", "direct_multiphonon_cross_section_at_300_K_cm²": {"HSE06": "under 1e-24", "DD-r²SCAN": "under 1e-24", "HISS": "under 1e-24", "r²SCAN": "under 1e-24"}, "in_HSE06": {"coupling_eV_per_u½Å": 0.0086, "coupling_taken_at": "Al_C(+4)", "Sommerfeld_factor_at_300_K": 47.0}}, "hole_capture": {"reaction": "Al_C(+4) + h⁺ → Al_C(+5)", "centre": "repulsive", "energy_released_eV": {"HSE06": 0.04, "DD-r²SCAN": 0.12, "HISS": 0.27, "r²SCAN": -0.34}, "barrier_on_the_curves_eV": {"HSE06": 0.09, "DD-r²SCAN": 0.06, "HISS": 0.03}, "Marcus's_barrier_eV": {"HSE06": 0.09, "DD-r²SCAN": 0.06, "HISS": 0.03, "r²SCAN": 0.34}, "absorbed_light_that_frees_the_carrier_eV": {"HSE06": 0.48, "DD-r²SCAN": 0.57, "HISS": 0.77, "r²SCAN": 0.07}, "doubts_on_the_cross_section": "A point charge overstates the repulsion of so heavy or weakly screened a carrier.", "direct_multiphonon_cross_section_at_300_K_cm²": {"HSE06": "under 1e-24", "DD-r²SCAN": 2.7e-24, "HISS": 1.1e-23}, "in_HSE06": {"coupling_eV_per_u½Å": 0.035, "coupling_taken_at": "Al_C(+5)", "Sommerfeld_factor_at_300_K": 5.6e-09}}, "agreement_between_methods": {"the_level_lies": {"in the gap's lower half": "HSE06, DD-r²SCAN and HISS", "outside the gap": "r²SCAN"}, "the_lower_barrier_on_the_curves_is": {"the hole's": "HSE06, DD-r²SCAN, HISS and r²SCAN"}, "the_electron's_capture_is": {"inverted": "HSE06, DD-r²SCAN, HISS and r²SCAN"}, "the_hole's_capture_is": {"not inverted": "HSE06, DD-r²SCAN, HISS and r²SCAN"}, "range_of_λ_among_the_hybrids_as_percent_of_its_mean": 11}, "atoms_in_HSE06": {"orbital_that_takes_the_carrier": "By Löwdin's projections at x = 0.5 and one k-point, which can make like atoms differ, it has 22% on Si2 (mostly p), 22% on Si3 (mostly p), 11% on Al1 (mostly p), 5% on C3 (mostly p) and 5% on C2 (mostly p), and 6% on the half of the atoms that is furthest from the defect.", "bonds_and_near_distances_that_change_most_Å_from_+5_to_+4": ["C3–Al1 2.053 → 2.137", "Si3–Al1 2.381 → 2.303", "C2–Al1 2.048 → 2.124", "Si2–Al1 2.375 → 2.300", "Si5–Al1 2.538 → 2.593", "Si4–Al1 2.537 → 2.592"], "columns": "atom | place at x = 0, in Å from the defect's middle | move to x = 1, in Å | moments at x = 0 and 1, in μB | Bader charges likewise", "nearest_atoms": ["Al1 | 0.00 0.68 -0.31 | 0.00 -0.11 0.05 | 0.00 0.14 | 1.92 2.10", "C1 | 0.00 1.11 -2.21 | 0.00 -0.01 0.03 | 0.00 0.00 | -3.03 -3.02", "C2 | 1.51 1.94 0.28 | 0.01 0.02 0.01 | 0.00 0.05 | -3.00 -2.89", "C3 | -1.51 1.95 0.28 | -0.01 0.03 0.01 | 0.00 0.05 | -2.99 -2.89", "Si1 | 0.00 -2.68 1.02 | 0.00 0.06 -0.02 | 0.00 0.00 | 2.60 2.58", "Si2 | -1.85 0.26 1.12 | 0.01 -0.04 -0.04 | 0.00 0.20 | 2.36 1.90", "Si3 | 1.85 0.27 1.12 | -0.02 -0.06 -0.04 | 0.00 0.20 | 2.40 1.91", "Si4 | 1.65 2.05 -1.68 | -0.01 -0.01 0.03 | 0.00 0.01 | 2.86 2.86", "Si5 | -1.65 2.05 -1.68 | 0.01 -0.01 0.03 | 0.00 0.01 | 2.86 2.86", "C4 | 3.12 -0.71 0.29 | 0.07 0.00 0.00 | 0.00 0.04 | -2.82 -2.86"]}, "curves_in_HSE06": {"columns": "x | Q in u½Å | the cell's energy in eV above its own minimum, of Al_C(+5) | of Al_C(+4). Brackets mark a point that the curve leaves out, as one charge's electrons are changing their state there or before it, and a dash one that wasn't obtained.", "points": ["-2.70 | -2.94 | 2.588 | (4.097)", "-1.97 | -2.14 | 1.394 | 2.768", "-1.28 | -1.40 | 0.598 | 1.719", "-0.62 | -0.68 | 0.140 | 0.902", "0.00 | 0.00 | 0.000 | 0.354", "0.25 | 0.27 | 0.023 | 0.201", "0.50 | 0.54 | 0.091 | 0.090", "0.75 | 0.82 | 0.203 | 0.023", "1.00 | 1.09 | 0.360 | 0.000", "1.62 | 1.76 | 0.932 | 0.143", "2.27 | 2.47 | 1.785 | 0.603", "2.92 | 3.18 | (2.863) | 1.399", "3.62 | 3.94 | (4.127) | 2.590"]}, "host_crystal": {"primitive_cell_Å": ["3.0779 0.0000 0.0000", "-1.5390 2.6655 0.0000", "0.0000 0.0000 10.0772"], "supercell_matrix": [[0, 4, 0], [2, -1, -1], [-5, -2, 0]], "nearest_image_Å": 12.3, "means_over_directions_in_r²SCAN": {"optical_permittivity": 6.64, "static_permittivity": 10.0, "mean_longitudinal_optical_phonon_meV": 121}, "masses_of_one_band_and_valley_in_HSE06": {"electron": {"density_of_states": 0.35, "harmonic_mean": 0.34}, "hole": {"density_of_states": 1.6, "harmonic_mean": 0.68}}}, "notes_on_the_results": {"notes_with_values_in_HSE06_unless_they_name_another_method": ["In Al_C(+5), Al has left its site.", "In Al_C(+4), Al has left its site.", "In HSE06, DD-r²SCAN, HISS and r²SCAN the charge correction of Al_C(+5) is large or fits poorly, so the level is less sure.", "In HISS the charge correction of Al_C(+4) is large or fits poorly, so the level is less sure.", "In r²SCAN the level lies outside the gap, so one of the two charges would give up its carrier to a band."]}, "run_times": ["HSE06 relaxation and search for lower electronic states in our DFT code, 3 runs (160 atoms): 19 to 25 s each on one H100.", "HSE06 in our DFT code: both charges' relaxations, the points of both curves, and the searches for lower electronic states (160 atoms): 156 s on one H100.", "HSE06 relaxation of the perfect supercell, and band edges in the primitive cell, in our DFT code (160 atoms): 12 s on one H200.", "HSE06 electron–phonon couplings with the band edges in our DFT code (160 atoms): 125 s on one H100.", "DD-r²SCAN in our DFT code: both charges' relaxations, the points of both curves, and the searches for lower electronic states (160 atoms): 194 s on one H100.", "DD-r²SCAN relaxation of the perfect supercell, and band edges in the primitive cell, in our DFT code (160 atoms): 15 s on one H100.", "HISS in our DFT code: both charges' relaxations, the points of both curves, and the searches for lower electronic states (160 atoms): 196 s on one H100.", "HISS relaxation of the perfect supercell, and band edges in the primitive cell, in our DFT code (160 atoms): 33 s on one H200.", "r²SCAN in our DFT code: both charges' relaxations, the points of both curves, and the searches for lower electronic states (160 atoms): 2,855 s on 32 vCPUs (Intel Xeon).", "r²SCAN relaxation of the perfect supercell, and band edges in the primitive cell, in our DFT code (160 atoms): 17 s on 32 vCPUs (AMD EPYC)."]}